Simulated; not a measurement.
{"formula": "ZnScTe", "space_group": "R-3m", "property": "optical response and colour of a metal", "method": {"name": "r²SCAN+rVV10", "program": "dft", "known_error": "In our tests on 21 metals, its reflectance near 633 nm missed the measured one by 4 percentage points in the median, but by 19 to 28 in copper, TiN and AuAl₂, and in an earlier test by 38 in VN."}, "notes": ["The spectrum is that of independent particles, without local fields or spin–orbit coupling. The free electrons' damping isn't calculated, but taken as 0.1 eV. The transitions between bands are smeared by 0.1 eV, and their lifetimes, which would smooth peaks and dips, are left out.", "A reflectance is a flat surface's at normal incidence, and the colour is that of its mirror reflection in daylight. They and ε are means over polarisations. The film is free-standing and has that mean ε, and the sunlight is AM1.5G. The sphere is far smaller than the wavelength, and a value for a range is a mean over photon energy. The dip is the lowest clear local minimum from 390 to 750 nm, and its place is only rough.", "Local fields would change ε most for light polarised perpendicular to its layers.", "The lowest plasmon is taken as the first energy at which ε₁ rises through zero with an ε₂ under 2, or under 5 if that zero is sharp. The strongest peak of energy loss can lie far higher."], "values": {"unscreened_plasma_energy_of_free_electrons_eV": 1.9, "least_unscreened_plasma_energy_over_polarisations_eV": 0.43, "polarisation_of_plasmon_and_onset": "across c", "lowest_plasmon_eV": 0.56, "interband_onset_eV": null, "width_of_clear_window_above_plasmon_eV": 0.11, "reflectance_percent": {"450 nm": 35, "550 nm": 33, "633 nm": 35, "650 nm": 35}, "permittivity_at_633_nm": {"ε1": 10, "ε2": 7.8}, "dip_in_reflectance": {"wavelength_nm": 550, "reflectance_percent": 33}, "interband_ε2": {"0.5 eV": 0.82, "0.75 eV": 2.4, "1 eV": 6.6, "1.25 eV": 12, "1.5 eV": 8.8, "2 eV": 8.1, "3 eV": 15, "5 eV": 7.5}, "colour_CIELAB": {"L*": 65, "a*": 1, "b*": -3, "C*": 3}, "sunlight_absorbed_by_an_opaque_piece_percent": 63, "daylight_through_a_10_nm_film_percent": 40, "width_of_hyperbolic_range_eV": 0.21, "absorption_of_a_small_sphere_in_water_um2_per_um3": {"400 to 700 nm": 11, "700 to 1350 nm": 5.1}, "mean_interband_ε2_from_800_to_2500_nm": 6.6}, "structure": {"cell": {"a": 4.335, "c": 28.237}, "sites": [["Zn", "6c", 0, 0, 0.1721], ["Sc", "6c", 0, 0, 0.4425], ["Te", "6c", 0, 0, 0.2736]], "relaxed_in": "r²SCAN+rVV10", "starting_structure": "a calculated one from the Alexandria database"}, "ground_state": {"method": "r²SCAN+rVV10", "program": "dft", "energy_above_hull_meV_per_atom": 116, "magnetic_order": "none"}, "notes_on_the_results": {"notes": ["The free electrons' plasma energy is 1.90 eV (2.3 across c and 0.4 along c). The plasmon is given for light polarised across c, where the crystal conducts best. With the transitions between bands, the lowest plasmon lies at 0.56 eV, where that polarisation's ε₁ rises through zero and ε₂, with the free electrons' part, is 3.1. With such a loss a zero counts only if its width is under a fifth of its energy, and this one's width is 0.08 eV, which depends on the assumed damping. By axis, the lowest plasmons are: 0.56 eV across c and 4.28 eV along c.", "Up to 8 eV, the mean ε₂ of the transitions between bands has local peaks of 12 at 1.3 eV and 15 at 3.0 eV. For light polarised across c, the ε₂ of the transitions between bands is already over 1 at 0.3 eV, the lowest energy that is looked at, so no onset is given. But it falls under 1 higher up. Counting only energies below 5 eV, it stays there longest from 0.31 eV, and that stretch ends at 0.67 eV. It stays under 1 from the plasmon up to 0.67 eV, which is a clear window of 0.11 eV.", "At 633 nm, by axis, ε is 5.0 + 7.1i across c and 21 + 9.1i along c. Depending on the polarisation, it reflects 30% across c and 44% along c, a contrast of 14 points.", "Between 0.5 and 5 eV, a small sphere of it in water absorbs with its most prominent peak at 0.52 eV, where its cross-section for each volume is 10 μm² per μm³ and ε is −3.3 + 3.8i for the polarisation that absorbs most. By 5 eV that cross-section has risen further, to 48. The sphere's plasmon needs ε₁ near −3.5 and a small ε₂.", "From 0.3 eV, the lowest energy that is looked at, to 0.51 eV the crystal is hyperbolic: ε₁ is negative for one polarisation and positive for another, and in both larger in size than ε₂. The loss matters least at 0.35 eV, where ε is −28 + 12i across c and 13 + 0.77i along c. Its upper end is set by the negative ε₁, and just beyond it ε is −3.3 + 3.8i across c."]}, "run_times": {"this_property": ["r²SCAN+rVV10 single point with independent-particle optics (6 atoms, 400 k-points, 93 bands, k·p interpolation between the k-points): 90 s on 4 vCPUs (Intel Xeon)."]}}